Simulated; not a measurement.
{"formula": "KBr2Cl6", "space_group": "C2/c", "property": "plasma frequency and Fermi velocity", "method": {"name": "r²SCAN+rVV10", "program": "The DFT code and BoltzTraP2 26.3.1", "known_error": "In our tests on 28 metals, its plasma frequencies missed the measured ones by 13% in the median and were mostly too high, most of all in the magnets Fe and FeSn, at 1.7 and 2.6 times the measured."}, "notes": ["BoltzTraP2 interpolated the bands from 897 irreducible k-points. The sums over the Fermi surface are at 300 K, without spin–orbit coupling. The plasma frequency is Drude's, unscreened. All electrons are taken to have one mean free path λ, which isn't calculated. Correlations that make electrons heavier are left out.", "These are the figures of the magnetic order that is given, and can change much with that order.", "The remaining notes are on the crystal's structure and ground state.", "Without a U, r²SCAN+rVV10 can turn an insulating oxide or halide with moments into a metal.", "r²SCAN+rVV10 can give a metal moments that are too large, or that the real one lacks, and can choose the wrong order."], "caution": "The crystal's structure or ground state is in some doubt; see the notes after the results.", "values": {"plasma_frequency_eV": 0.98, "rms_fermi_velocity_1e5_m_per_s": 1.52, "resistivity_times_mean_free_path_1e-16_ohm_m2": 86.1, "lowest_plasma_frequency_eV": 0.73, "highest_plasma_frequency_eV": 1.09, "resistivity_times_mean_free_path_along_best_axis_1e-16_ohm_m2": 72.2, "resistivity_times_mean_free_path_along_worst_axis_1e-16_ohm_m2": 132, "spin_polarisation_of_current_percent": -99}, "structure": {"cell": {"a": 11.767, "b": 12.938, "c": 10.434, "beta": 139.53}, "sites": [["K", "4e", 0, 0.0606, 0.25], ["Br", "8f", 0.1162, 0.2887, 0.0138], ["Cl", "8f", 0.1018, 0.1075, 0.0342], ["Cl", "8f", 0.1277, 0.4675, -0.0048], ["Cl", "8f", 0.2241, 0.2702, 0.3837]], "relaxed_in": "r²SCAN+rVV10", "starting_structure": "a calculated one from the Alexandria database"}, "ground_state": {"method": "r²SCAN+rVV10", "program": "dft", "energy_above_hull_meV_per_atom": 81, "magnetic_order": "ferromagnetic", "kind_of_order_is_decided_in_this_method": false}, "notes_on_the_results": {"notes": ["The plasma frequency is 1.09 eV along b, 1.08 at 19° from c and 0.73 at 19° from the normal to the bc plane, with a root mean square of 0.98.", "The resistivity times λ is 72.2 × 10⁻¹⁶ Ω m² along b, 74.6 at 10° from c and 132 at 10° from the normal to the bc plane, with a harmonic mean of 86.1.", "The mean plasma frequency is 0.08 eV for the majority spin and 0.98 eV for the minority spin, which add in squares. In these sums the two spins have 0.02 and 0.44 states per eV and atom, with root-mean-square velocities of 0.68 and 1.54 × 10⁵ m/s. With one relaxation time, the current's spin polarisation is 99%, in favour of the minority spin.", "The remaining notes are on the crystal's structure and ground state.", "The crystal's relaxation moved far from the starting structure.", "Started from a learned potential's guess instead, DFT relaxes the crystal into another form, with space group C2/c and 27.88 Å³ per atom, which is 6 meV per atom lower, and which the energy above the hull doesn't count.", "The magnetic order is undecided, since the lowest states are too close to rank with confidence."]}, "run_times": {"this_property": ["r²SCAN+rVV10 single point with band energies, 8 runs (18 atoms, 192 k-points, spin-polarised): from 41 s (bands at 320 k-points) to 3.3 min (bands at 448 k-points) on 16 vCPUs, summing to 12 min.", "BoltzTraP2, band interpolation and Boltzmann transport, 4 runs (18 atoms, 12 bands): from 2 s (46 irreducible k-points) to 5 s (897 irreducible k-points) on 4 vCPUs (AMD EPYC), summing to 12 s.", "Together these used 3.3 vCPU-hours."]}}